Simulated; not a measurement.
{"formula": "Rb2LiCl3", "space_group": "Cmcm", "property": "orbital make-up of the electronic states", "method": {"name": "r²SCAN+rVV10, with Löwdin's projections of the states", "program": "our DFT code", "known_error": "In our tests on 61 crystals, our DFT code and VASP agreed within 0.05 eV on a centre and 1 point on a share nine times in ten, but another choice of orbitals often changes a share by 10 to 60% of itself, and typically moves a centre by 0.1 eV, or by 0.3 for an early metal's d and 0.7 for a metal's p."}, "notes": ["Our DFT code projects the states on free atoms' orbitals, made orthogonal by Löwdin's method, and our own script averages over energy, so counts and shares are approximate.", "A shell's centre is the mean energy of the middle 80% of its filled states, over all its element's atoms, and its marks are the means around their 10% and 90% points. Its count includes its share of the bonds, so a formally empty shell has one too.", "Energies are from the valence-band top, and states are counted down to −17 eV. A shell may have gaps between its marks, so its centre is a mean and needn't be a level. Weight in a distant band can pull a mark far out, and the centre too.", "The shares of the highest filled and the lowest empty state are means over any states that are degenerate with them. Those within 0.3 eV can differ, since a flatter band nearby can outweigh that state.", "These states are calculated without spin–orbit coupling, which would split Rb 4p.", "The remaining notes are on the crystal's structure and ground state.", "The gap of a halide in r²SCAN+rVV10 is typically 25 to 35% too narrow, by our tests."], "caution": "Some of these results are doubtful; see the notes after them.", "structure": {"cell": {"a": 4.025, "b": 22.087, "c": 7.366}, "sites": [["Rb", "4c", 0, 0.0044, 0.25], ["Rb", "4c", 0, 0.8253, 0.25], ["Li", "4c", 0, 0.6512, 0.25], ["Cl", "4c", 0, 0.2092, 0.25], ["Cl", "8f", 0, 0.4132, 0.0039]], "relaxed_in": "r²SCAN+rVV10", "starting_structure": "a calculated one, made by putting other elements into a structure from the Materials Project or the Crystallography Open Database and relaxing it with the learned potential PET-OMat"}, "values": {"filled_shells": {"Rb 4p": {"electrons_per_atom": 6.0, "centre_eV": -8.53, "lower_mark_eV": -8.8, "upper_mark_eV": -8.4}, "Cl 3p": {"electrons_per_atom": 5.8, "centre_eV": -0.75, "lower_mark_eV": -1.5, "upper_mark_eV": -0.2}}, "shares_within_0.3_eV_of_the_valence_band_top_percent": {"Cl 3p": 99, "the rest": 1}, "shares_within_0.3_eV_of_the_conduction_band_bottom_percent": {"Cl 3p": 2, "the rest": 98}, "shares_of_the_highest_filled_state_percent": {"Cl 3p": 99, "the rest": 1}, "shares_of_the_lowest_empty_state_percent": {"the rest": 100}}, "ground_state": {"method": "r²SCAN+rVV10", "program": "our DFT code", "energy_above_hull_meV_per_atom": 2, "magnetic_order": "none"}, "notes_on_the_results": {"notes": ["The highest energy at which Rb 4p holds most of the states is −8.25 eV, and the next band begins 6.35 eV above that.", "The rest of the states lies in shells that aren't named, such as most elements' outer s, or in no orbital, as between the atoms. At the conduction-band bottom it is so large that the named shells are a poor description. Most metals' empty p shells aren't projected on, so their neighbours' counts and shares take in part of that weight."]}, "run_times": {"this_property": ["Our DFT code, r²SCAN+rVV10 single point with density of states (12 atoms, 196 k-points, 1,568-point k-mesh for the density of states): 79 s on 16 vCPUs (Intel Xeon)."]}}